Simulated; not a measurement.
{"material": "amorphous Hf₈₃W₁₇ oxide", "nominal_atomic_percent": {"Hf": 26.18, "O": 68.45, "W": 5.36}, "how_its_cells_were_made": "The learned potential PET-MAD-S 1.6 cooled 6 melts of about 99 atoms (starting temperature 4300 to 4500 K) at 95 to 99 K/ps, with its pressure corrected to DFT's, to 45% of their starting temperature, and then to 300 K in a few ps. VASP, in r²SCAN+rVV10 without spin, then relaxed each glass's atoms and volume at 0 K. Springs kept the hot anions from pairing. So fast a quench leaves more disorder than a real glass has, and the composition may really crystallise or unmix.", "cell": "Number 5 of 6. One cell's values scatter about the glass's.", "atoms_in_the_cell": {"Hf": 26, "O": 70, "W": 6}, "structure": {"method": "A learned potential's quench, last relaxed in r²SCAN+rVV10 by our DFT code.", "cubic_cell_side_angstrom": 11.094, "positions_angstrom": {"Hf": [[9.38, 8.3, 9.51], [3.67, 0.66, 1.93], [8.93, 0.27, 9.75], [7.09, 1.99, 3.23], [2.42, 4.03, 1.48], [5.12, 8.53, 2.84], [0.95, 0.01, 3.65], [10.89, 9.89, 6.65], [8.34, 2.01, 6.24], [2.28, 4.99, 7.51], [9.87, 5.52, 7.55], [4.03, 3.38, 4.39], [0.56, 3.59, 5.39], [7.1, 5.15, 4.52], [0.22, 5.77, 10.5], [8.03, 7.11, 1.76], [3.39, 6.6, 10.74], [6.51, 10.79, 0.94], [5.2, 5.33, 1.88], [4.63, 0.11, 5.26], [8.82, 10.1, 3.37], [6.89, 6.16, 9.86], [3.1, 8.8, 8.14], [10.79, 2.36, 8.46], [2.05, 0.89, 6.88], [4.55, 6.81, 5.82]], "O": [[3.34, 2.55, 2.64], [6.29, 6.7, 3.09], [7.35, 9.47, 9.22], [7.86, 0.35, 2.22], [5.08, 8.42, 7.14], [5.71, 9.94, 4.18], [0.5, 5.43, 6.65], [1.73, 2.85, 10.94], [1.44, 10.58, 5.54], [0.81, 10.36, 10.98], [10.98, 0.83, 7.02], [10.96, 7.8, 11.09], [3.16, 10.99, 3.71], [1.98, 5.46, 9.4], [3.56, 10.6, 6.94], [8.67, 5.74, 5.88], [1.71, 5.85, 0.78], [5.09, 6.7, 9.58], [0.39, 3.68, 1.83], [1.29, 9.35, 7.77], [1.23, 9.18, 2.31], [8.77, 2.95, 2.21], [10.33, 10.13, 4.66], [8.14, 7.46, 10.84], [8.2, 0.73, 4.7], [4.95, 1.88, 9.14], [5.14, 4.91, 5.24], [10.39, 10.81, 2.24], [10.59, 4.58, 4.03], [0.7, 1.86, 4.45], [2.46, 4.32, 5.38], [9.7, 9.97, 8.38], [6.85, 5.63, 0.71], [1.39, 3.01, 7.36], [7.88, 3.31, 4.78], [2.67, 8.19, 9.93], [6.09, 3.9, 3.04], [3.5, 4.94, 2.97], [7.03, 8.93, 1.91], [4.36, 7.18, 1.33], [10.4, 4.31, 9.18], [6.76, 4.19, 9.38], [1.64, 1.02, 8.94], [8.53, 5.58, 3.05], [3.97, 7.78, 4.32], [3.31, 0.62, 10.95], [9.91, 3.37, 6.66], [6.57, 6.83, 5.78], [10.68, 6.84, 8.9], [9.82, 5.5, 0.9], [10.0, 7.9, 6.55], [10.53, 1.42, 10.25], [6.16, 0.14, 6.98], [7.19, 0.68, 10.5], [6.58, 2.77, 6.95], [4.05, 4.61, 0.36], [4.22, 4.28, 7.8], [5.63, 1.32, 1.78], [5.5, 1.78, 4.48], [3.37, 1.84, 5.73], [9.61, 8.41, 2.16], [8.32, 8.24, 4.29], [4.68, 9.93, 9.18], [3.02, 6.88, 7.15], [9.37, 9.83, 11.0], [7.54, 9.1, 6.75], [4.67, 9.99, 1.47], [1.58, 0.87, 1.71], [8.81, 1.63, 8.22], [8.19, 6.77, 8.31]], "W": [[6.03, 9.77, 8.02], [8.27, 7.69, 5.98], [5.59, 3.25, 8.36], [1.59, 1.03, 10.81], [9.89, 4.32, 2.36], [11.01, 9.3, 1.13]]}}, "density": {"method": "The volume that VASP's r²SCAN+rVV10 gave after the learned potential's quench.", "known_error": "It was 4% from the measured density (root mean square) in 45 oxide glasses and dense films.", "g_per_cm3": 8.35}, "thermal_conductivity": {"method": "Calculated by the harmonic theory of Allen and Feldman, in r²SCAN+rVV10 without spin, by our plane-wave PAW DFT code. That relaxed the cell's atoms again at its volume, to 0.003 eV/Å, and found its force constants by perturbation theory, at 500 eV and Γ. They were interpolated to 4×4×4 wavevectors, with the long-ranged forces of the Born charges. A mode's diffusivity sums its couplings to the others by the heat flux, and we gave that sum's delta function a Gaussian's standard deviation of 1.1 meV, which is four spacings of the lower half of the modes. The modes have Bose–Einstein statistics, and the structure is frozen at every temperature. Anharmonicity, the long free paths of sound waves, any electrons' heat and a film's interfaces are left out.", "known_error": "It usually reads low, and it failed its check on films. For about 55 bulk oxide glasses at room temperature, it gave a median 0.8 of the measured value, and 0.65 to 1.1 for eight in ten. About a quarter of those were measured as diffusivities, which we multiplied by our own heat capacities. For 19 oxide and nitride films the median was 0.8 too, but that range was 0.5 to 1.6, and it predicted the changes between one laboratory's films no better than assuming none. In–Zn and In–Ga–Zn oxides read 0.45 to 0.75, and no oxide of Hf or Zr could be checked. Other temperatures are nearly unchecked, and the cold values can be much lower still, as Si₃N₄'s was at 100 K.", "at_300_k_w_per_m_k": 0.691, "along_x_y_and_z_at_300_k_w_per_m_k": [0.717, 0.646, 0.709], "by_temperature_w_per_m_k": {"100 K": 0.346, "150 K": 0.466, "200 K": 0.562, "250 K": 0.636, "300 K": 0.691, "400 K": 0.763, "500 K": 0.805, "600 K": 0.83}}, "dielectric_response": {"method": "Perturbation theory in r²SCAN+rVV10 by our DFT code, on a shifted 2×2×2 mesh, with the ions' part from the harmonic modes at Γ. One soft mode can dominate that part in a cell.", "known_error": "These weren't themselves checked against measurements. In 356 oxide cells both constants were a median 2% above those of a method in VASP, whose static constant erred by about 25% against measured oxides. That one was 1.6 to 1.8 times too high for five of nine films with much La or Zr, and only 0.4 to 0.6 of the four highest measured constants, those of Nb₂O₅, SrTa₂O₆, LaLuO₃ and a bismuth borate.", "electronic_dielectric_constant": 4.16, "static_dielectric_constant": 17.7, "mean_born_charges_e": {"Hf": 5.04, "O": -2.38, "W": 5.88}}, "run_times": ["r²SCAN+rVV10 relaxation, perturbation theory with a field and Allen–Feldman sums in our DFT code (102 atoms): 894 s on 16 vCPUs (AMD EPYC)."]}